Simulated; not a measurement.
{"formula": "AcRh3Sn2", "space_group": "P6/mmm", "property": "Mössbauer parameters", "of": {"nucleus": "119Sn"}, "method": {"name": "r²SCAN", "program": "dft", "known_error": "In our tests its isomer shifts missed 27 measured ones by 0.12 mm/s on average, and its splittings were typically a quarter off, and too large for tin(II)."}, "notes": ["The parameters are for atoms at rest. Velocities are for the γ ray of 23.87 keV. The splitting has the sign of eQVzz, for the excited level's tabulated quadrupole moment Q of −132 mb (Stone, IAEA, INDC(NDS)-0833, 2021).", "The isomer shift is against CaSnO₃ or SnO₂, from the density at the nucleus by a straight line that is fitted to the measured shifts of 27 sites. How well it ranks similar crystals hasn't been tested.", "Spin–orbit coupling is left out, which can move the gradients at and beside Sn. In our tests it moved some heavy elements' by next to nothing, and Bi's in Bi₂Se₃ by over half."], "values": {"sites": {"Sn": {"isomer_shift_mm_per_s": 1.62, "quadrupole_splitting_mm_per_s": 1.2, "Vzz_1e21_V_per_m2": -14.5, "asymmetry": 0, "Vzz_axis": "along c"}}}, "structure": {"cell": {"a": 5.945, "c": 4.049}, "sites": [["Ac", "1a", 0, 0, 0], ["Rh", "3g", 0.5, 0, 0.5], ["Sn", "2c", "1/3", "2/3", 0]], "relaxed_in": "r²SCAN", "starting_structure": "a calculated one from the Alexandria database"}, "ground_state": {"method": "r²SCAN", "program": "dft", "energy_above_hull_meV_per_atom": 0, "magnetic_order": "none"}, "notes_on_the_results": {"notes": ["By Löwdin's projections, Sn's valence shell holds 1.25 s and 2.69 p electrons, of which the p orbital along the axis of Vzz holds 0.96 electrons, and the two across it 0.86 each on average. These counts move charge from anions to cations, so they compare only between sites with like neighbours, and to about 0.03 electron. In our tests an imbalance of under 0.2 electron followed the gradient poorly. In a few test crystals an s electron was worth about +3.6 mm/s of shift, and a p electron −0.4."]}, "run_times": {"this_property": ["r²SCAN single point with electric field gradients (6 atoms, 3,920 k-points): 14 s on 16 vCPUs (Intel Xeon).", "r²SCAN single point with electric field gradients (6 atoms, 1,936 k-points): 39 s on 4 vCPUs (Intel Xeon).", "r²SCAN single point (6 atoms, 972 k-points): 31 s on 4 vCPUs (Intel Xeon).", "Together these used 8.4 vCPU-minutes."]}}